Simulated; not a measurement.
{"property": "adsorption energy", "adsorbate": "CH4", "adsorbate_name": "methane", "adsorbate_formula": "CH4", "surface": "a free monolayer of WSe₂", "series": ["Adsorption of the hydrides of C, N, O and F on a free monolayer of WSe₂, changing the element", "Adsorption of the fluoromethanes on a free monolayer of WSe₂, changing the number of F", "Adsorption of compounds of C on a free monolayer of WSe₂, changing the ligands", "Adsorption of the compounds MH4 on a free monolayer of WSe₂, changing the central atom M", "Adsorption of CH4 on layered materials, changing the material"], "definition": "The energy of the slab with one adsorbate, less those of the relaxed clean slab and the free adsorbate, so that a negative one means binding. It has no zero-point, thermal or spin–orbit term.", "method": "Plane-wave PAW DFT, with a dipole correction and Gaussian smearing of 0.01 eV, extrapolated to none. r²SCAN+rVV10 relaxed the slabs at a cutoff of 570 eV with a shifted 2×2 mesh. rev-vdW-DF2, RPBE-D3, HSE06-D3 and ωB97M-V are self-consistent single points on those structures, at 510 eV (570 for ωB97M-V). D3 is the dftd3 library's, with zero damping for RPBE and Becke–Johnson damping for HSE06. The free adsorbate is in a box, at Γ. The DFT code's cutoffs are the middle of a smooth edge, and its single points have its search for lower electronic states. The slab's runs have no spin, and that with the adsorbate was tested for a magnetic state.", "slab": "The sheet has the bulk crystal's lattice, and one atom is held so that it can't drift. Its cell has 32 Se and 16 W, and one adsorbate on one side, which is 0.66 per nm².", "search": "The learned potential PET-MAD with D3 proposed poses from 80 starts and 48 further moves. DFT took a few steps in 9 trials, and went on to relax 4. The search was for the whole molecule, and didn't look for its reactions, whose products may lie much lower. Starts were put in contact, so a barrier may lie between the gas and a structure here.", "known_errors": "Against 9 measured energies of hydrocarbons, N₂ and CO on graphite or graphene, r²SCAN+rVV10 passed our check. It missed them by 0.01 eV on average (3% of their mean), and changes between like cases by 0.02 eV (7%). The other methods' errors in the energies were 6% in rev-vdW-DF2 and 6% in RPBE-D3. No other layered crystal was checked, so this case counts as unchecked. In 76 adsorptions of molecules on silicon and, less often, its oxide and nitride, mostly weak ones, the mean differences from our values corrected to CCSD(T) were 8% (0.05 eV) for r²SCAN+rVV10, 10% for rev-vdW-DF2, 12% for ωB97M-V, 15% for RPBE-D3 and 17% for HSE06-D3. In 70 random cases, two searches that were at least as thorough as this one differed by over 0.05 eV in five (by up to 1.2 eV, or about 50%), and in a sixth only one of them found a minimum with the molecule whole. So a lower structure is missed in a few per cent or more. In 25 cases, 1.3 to 2 times the area moved the energy by 0.02 eV on average (1%), and 0.19 at most. In 27 cases on nine crystalline faces, a slab half as thick again moved it by 0.01 eV on average (1%) and 0.08 at most, but on rutile TiO₂(110) the thickness moved it by up to 0.3 eV (12%).", "adsorption_energy_eV": {"r²SCAN+rVV10": -0.12, "rev-vdW-DF2": -0.11, "RPBE-D3": -0.15, "HSE06-D3": -0.18, "ωB97M-V": -0.14}, "agreement": "The 5 functionals agree on the sign. They span 0.07 eV, or 58% of r²SCAN+rVV10's value.", "in_r²SCAN+rVV10": {"geometry": {"about": "A bond here is a distance within 0.4 Å of the sum of two covalent radii, or 0.3 Å with H.", "binding": "No atom of it is within bonding distance of the surface, and it has no ordinary hydrogen bond.", "pair_that_comes_nearest_to_a_bond_ang": {"adsorbate H to surface Se": 3.44}, "height_of_its_lowest_C_over_the_outermost_Se_ang": 3.39, "its_most_changed_bonds_free_and_adsorbed_ang": {"C–H": [[1.087, 1.089], [1.087, 1.089], [1.088, 1.088], [1.088, 1.088]]}, "largest_move_in_the_slab_but_for_H_ang": {"Se": 0.0}, "shortest_distance_to_its_periodic_images_ang": 11.42}, "parts_of_the_energy_eV": {"straining_the_slab": 0.0, "straining_the_adsorbate": 0.0, "joining_the_two_in_those_shapes": -0.12}, "rVV10's_term_within_the_whole_eV": -0.09, "bader_charges_e": {"net_on_the_adsorbate's_atoms": -0.01}, "dipole_of_the_free_adsorbate_debye": 0.0, "shift_of_the_vacuum_level_on_adsorption_eV": -0.02, "vibrations": {"about": "Harmonic and unscaled. The slab is fixed. Modes against the surface are rough, and those under 100 cm⁻¹ aren't listed.", "free_per_cm": [3151, 3149, 3149, 3031, 1561, 1561, 1326, 1325, 1325], "adsorbed_per_cm": [3144, 3139, 3138, 3020, 1552, 1551, 1321, 1320, 1318], "change_of_zero_point_energy_on_adsorption_eV": 0.02}, "structure": {"about": "In Å, from the slab's nearest atom, with z along the outward normal.", "cell_ang": [[13.2, 0.0, 0.0], [-6.6, 11.431, 0.0], [0.0, 0.0, 20.0]], "adsorbate": ["C 1.63 -0.96 3.40", "H 1.63 0.06 3.02", "H 1.63 -0.95 4.48", "H 2.52 -1.48 3.04", "H 0.75 -1.48 3.03"], "nearest_atoms_of_the_slab": ["Se 0.00 0.00 0.00", "Se 1.65 -2.86 0.00", "Se 3.30 0.00 0.00", "Se -1.65 -2.86 0.00", "Se 1.65 2.86 0.00", "Se 4.95 -2.86 0.00", "W 1.65 0.95 -1.66", "W 0.00 -1.91 -1.66", "W 3.30 -1.91 -1.66", "Se 0.00 -5.72 0.00"]}}, "orbital_levels_from_the_vacuum_eV": {"about": "A thin slab's edges differ from a thick crystal's, and may be those of either face. An empty level within 1.2 eV of the vacuum is left out.", "r²SCAN+rVV10": {"clean_slab_over_the_whole_zone": {"highest_filled": -5.35, "lowest_empty": -3.65}, "free_adsorbate": {"highest_filled": -9.78}, "clean_slab_on_the_mesh": {"highest_filled": -5.4, "lowest_empty": -3.58}, "with_the_adsorbate_on_the_mesh": {"highest_filled": -5.38, "lowest_empty": -3.55, "shares_of_those_on_the_adsorbate": [0.0, 0.0]}}, "HSE06": {"clean_slab_over_the_whole_zone": {"highest_filled": -5.48, "lowest_empty": -3.44}, "free_adsorbate": {"highest_filled": -10.58}, "clean_slab_on_the_mesh": {"highest_filled": -5.54, "lowest_empty": -3.36}, "with_the_adsorbate_on_the_mesh": {"highest_filled": -5.52, "lowest_empty": -3.34, "shares_of_those_on_the_adsorbate": [0.0, 0.0]}}}, "runs_below": "They are those on the slab with its adsorbate, and any that ran out of memory. The references' had like inputs, and are left out with their warnings. The first steps were stopped after six on purpose, which the DFT code can call a failure.", "run_times": ["search for poses with the learned potential PET-MAD-S 1.6.0 and D3 (53 atoms): 196 s on 16 vCPUs (Intel Xeon).", "r²SCAN+rVV10 first steps from several poses in the DFT code, 3 runs (53 atoms): 340 to 1,021 s each on 8 vCPUs (AMD EPYC, Intel Xeon).", "r²SCAN+rVV10 relaxation, 2 runs (53 atoms): 59 to 81 s each on 8 vCPUs (AMD EPYC).", "r²SCAN+rVV10 forces at displaced structures, for vibrations, in the DFT code (53 atoms): 1,979 s on 8 vCPUs (AMD EPYC).", "r²SCAN+rVV10 single point, 2 runs (53 atoms): 785 to 1,511 s each on 8 vCPUs (AMD EPYC).", "rev-vdW-DF2 and RPBE single points (53 atoms): 85 s on 8 vCPUs (AMD EPYC).", "HSE06 single point (53 atoms): 25 s on one H200.", "ωB97M-V single point (53 atoms): 50 s on one H200."]}